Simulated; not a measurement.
{"formula": "Nb2P5", "space_group": "Pnma", "property": "relaxed structure and formation energy", "method": {"name": "r²SCAN", "program": "dft", "known_error": "On compounds other than oxides and halides in our tests, it missed measured formation enthalpies by 0.06 eV per atom and volumes by 1.6% on average. Its competing phases and elements may have used any of our builds. Put on one zero, their energies agreed within 0.13 meV per atom in nine of ten, but about one magnetic run in fifty ended in another state."}, "notes": ["A learned potential took the relaxation's first steps, and DFT finished it. No distortion of lower symmetry was looked for, except any that an order of spins or orbitals brings, so the crystal may be unstable against one.", "The hull is built from a list of measured and predicted phases of these elements, in the same method. Most of those were relaxed by a learned potential and then loosely by DFT, which in a few left the potential's cell as it was.", "In our tests the cohesive energies of 22 transition metals missed by 0.4 eV per atom on average, and a compound carries its elements' errors in proportion.", "The states at the Fermi level are averaged over about 0.1 eV.", "A label such as Nb1 counts that element's sites, in the structure's order.", "The formation energy is relative to bcc Nb and black P (measured enthalpies usually start from red P or else from white P, which lies higher).", "Our list of phases has no other structure of this formula, so none was compared."], "values": {"formation_energy_eV_per_atom": -0.642, "energy_above_hull_meV_per_atom": 19, "cohesive_energy_eV_per_atom": 4.9, "band_gap_eV": 0.0, "states_at_fermi_level_per_eV_per_atom": 0.44, "unenhanced_sommerfeld_coefficient_mJ_per_K2_per_mol_of_atoms": 1.04, "density_g_per_cm3": 5.05, "volume_Å3_per_atom": 16.01, "magnetic_order": "none", "dimensions_of_bonding": 3, "is_polar": false, "nearest_neighbours_Å": {"P–P": 2.16, "Nb–P": 2.51}, "neighbours": {"Nb1": "8 P at 2.53 to 2.69 Å and 3 Nb (1 at 2.99 and 2 at 3.38 Å)", "Nb2": "8 P at 2.51 to 2.68 Å and 1 Nb at 2.99 Å", "P1": "3 P (1 at 2.20 and 2 at 2.65 Å) and 3 Nb (1 at 2.57 and 2 at 2.61 Å)", "P2": "3 P (1 at 2.16 and 2 at 2.24 Å) and 1 Nb at 2.53 Å", "P3": "2 P at 2.16 and 2.20 Å (99° apart) and 2 Nb at 2.51 Å", "P4 and P5": "5 Nb at 2.62 to 2.69 Å and 1 P at 2.77 Å"}, "lowest_mixture_of_other_formulas": [{"formula": "NbP2", "space_group": "C2/m", "share_of_atoms": 0.857, "formation_energy_eV_per_atom": -0.771, "structure_is_from": "the Materials Project"}, {"formula": "P", "share_of_atoms": 0.143}], "energy_above_that_mixture_meV_per_atom": 19}, "structure": {"cell": {"a": 16.745, "b": 3.383, "c": 7.916}, "sites": [["Nb", "4c", 0.0952, 0.25, 0.1647], ["Nb", "4c", 0.2736, 0.25, 0.1737], ["P", "4c", 0.022, 0.25, 0.8798], ["P", "4c", 0.0403, 0.25, 0.4626], ["P", "4c", 0.1155, 0.25, 0.6844], ["P", "4c", 0.3153, 0.25, 0.4973], ["P", "4c", 0.3149, 0.25, 0.847]], "relaxed_in": "r²SCAN", "before_relaxation": {"source": "a calculated one from the Materials Project", "space_group": "Pnma", "cell": {"a": 16.754, "b": 3.392, "c": 7.932}, "sites": [["Nb", "4c", 0.0949, 0.25, 0.1647], ["Nb", "4c", 0.2739, 0.25, 0.1731], ["P", "4c", 0.0224, 0.25, 0.8787], ["P", "4c", 0.04, 0.25, 0.4631], ["P", "4c", 0.1148, 0.25, 0.6839], ["P", "4c", 0.315, 0.25, 0.497], ["P", "4c", 0.3147, 0.25, 0.8465]]}}, "measured": ["The measured superconducting critical temperature is about 2.6 K, by susceptibility and heat capacity, on a polycrystal (Liu et al., arXiv:2010.05737, 2020)."], "notes_on_the_results": {"notes": ["Through its 8 P, Nb1 shares faces with 3 Nb, edges with 4 Nb, and corners with 4 Nb. Through its 8 P, Nb2 shares faces with 3 Nb, edges with 6 Nb, and corners with 4 Nb.", "The relaxed crystal is itself among the listed phases, one from the Materials Project, and the Materials Project or the COD lists a sample in its space group.", "No lower state came from starting with parallel or opposed spins."]}, "run_times": {"relaxation_and_ground_state": ["The learned potential PET-MAD, first guess at the structure, which DFT may not use (28 atoms): 18 s on 4 vCPUs (AMD EPYC).", "r²SCAN single point (28 atoms, 20 k-points, spin-polarised): 29 s on 4 vCPUs (AMD EPYC).", "r²SCAN single point, 11 runs: from 8 s (28 atoms, 96 k-points, light settings) to 33 s (56 atoms, 48 k-points, spin-polarised, light settings) on 16 vCPUs, summing to 3.5 min.", "r²SCAN relaxation (28 atoms, 96 k-points, 6 steps): 28 s on 16 vCPUs (AMD EPYC).", "r²SCAN single point with band energies (28 atoms, 108 k-points, bands at 128 k-points): 18 s on 16 vCPUs (AMD EPYC).", "Together these used 72 vCPU-minutes."]}}